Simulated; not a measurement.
{"formula": "Sr2Pt3AuIn4", "space_group": "P-4m2", "property": "optical response and colour of a metal", "method": {"name": "r²SCAN", "program": "dft", "known_error": "In our tests on 21 metals, its reflectance near 633 nm missed the measured one by 4 percentage points in the median, but by 19 to 28 in copper, TiN and AuAl₂, and in an earlier test by 38 in VN."}, "notes": ["The spectrum is that of independent particles, without local fields or spin–orbit coupling. The free electrons' damping isn't calculated, but taken as 0.1 eV. The transitions between bands are smeared by 0.1 eV, and their lifetimes, which would smooth peaks and dips, are left out.", "A reflectance is a flat surface's at normal incidence, and the colour is that of its mirror reflection in daylight. They and ε are means over polarisations. The film is free-standing and has that mean ε, and the sunlight is AM1.5G. The sphere is far smaller than the wavelength, and a value for a range is a mean over photon energy.", "The lowest plasmon is taken as the first energy at which ε₁ rises through zero with an ε₂ under 2, or under 5 if that zero is sharp. The strongest peak of energy loss can lie far higher. Over 8 eV ε₁ often grazes zero, so the plasmon can be many eV wide, and another zero could have counted. Its energy hasn't been tested against measurement."], "structure": {"cell": {"a": 4.801, "c": 10.369}, "sites": [["Sr", "2g", 0, 0.5, 0.2387], ["Pt", "1a", 0, 0, 0], ["Pt", "2g", 0, 0.5, 0.6229], ["Au", "1b", 0.5, 0.5, 0], ["In", "1c", 0.5, 0.5, 0.5], ["In", "1d", 0, 0, 0.5], ["In", "2g", 0, 0.5, 0.8761]], "relaxed_in": "r²SCAN", "starting_structure": "a calculated one from the Alexandria database"}, "values": {"unscreened_plasma_energy_of_free_electrons_eV": 4.65, "least_unscreened_plasma_energy_over_polarisations_eV": 3.57, "polarisation_of_plasmon_and_onset": "across c", "lowest_plasmon_eV": 10.39, "interband_onset_eV": null, "reflectance_percent": {"450 nm": 54, "550 nm": 66, "633 nm": 69, "650 nm": 69}, "permittivity_at_633_nm": {"ε1": -12, "ε2": 15}, "interband_ε2": {"0.5 eV": 69, "0.75 eV": 58, "1 eV": 34, "1.25 eV": 29, "1.5 eV": 22, "2 eV": 14, "3 eV": 6.4, "5 eV": 5.1}, "plasmonic_quality_−ε1/ε2_at_633_nm": 0.81, "colour_CIELAB": {"L*": 85, "a*": -2, "b*": 10, "C*": 10}, "sunlight_absorbed_by_an_opaque_piece_percent": 32, "daylight_through_a_10_nm_film_percent": 34, "width_of_hyperbolic_range_eV": 0.0, "absorption_of_a_small_sphere_in_water_um2_per_um3": {"400 to 700 nm": 28, "700 to 1350 nm": 4.6}, "mean_interband_ε2_from_800_to_2500_nm": 41}, "ground_state": {"method": "r²SCAN", "program": "dft", "energy_above_hull_meV_per_atom": 33, "magnetic_order": "none"}, "notes_on_the_results": {"notes": ["The free electrons' plasma energy is 4.65 eV (5.1 across c and 3.6 along c). The plasmon is given for light polarised across c, where the crystal conducts best. With the transitions between bands, the lowest plasmon lies at 10.39 eV, where that polarisation's ε₁ rises through zero and ε₂, with the free electrons' part, is 1.3.", "Up to 8 eV, the mean ε₂ of the transitions between bands has a local peak of 5.4 at 4.8 eV. For light polarised across c, the ε₂ of the transitions between bands is already over 1 at 0.3 eV, the lowest energy that is looked at, so no onset is given. A clear window, in which it stays under 1 just above the plasmon, is looked for only where the plasmon lies under 5 eV.", "Between 0.5 and 5 eV, a small sphere of it in water absorbs with its most prominent peak at 3.76 eV, where its cross-section for each volume is 75 μm² per μm³ and ε is −1.9 + 4.8i for the polarisation that absorbs most. The sphere's plasmon needs ε₁ near −3.5 and a small ε₂.", "From 4.07 eV to 4.98 eV, ε₁ is negative for one polarisation and positive for another, and that is the widest of several such stretches. But to count as hyperbolic it has to be larger in size than ε₂ in both, and no such range is 0.05 eV wide. Within that stretch it comes nearest at 4.87 eV, where ε is −0.45 + 5.3i across c and 0.53 + 5.8i along c."]}, "run_times": {"this_property": ["r²SCAN single point with independent-particle optics (10 atoms, 294 k-points, 147-point k-mesh for the optics, 169 bands, k·p interpolation between the k-points): 2.3 min on 4 vCPUs (AMD EPYC)."]}}